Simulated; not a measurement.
{"material": "amorphous SiO₂/largely crystalline HfO₂ with an oxide layer of 75% Sr and 25% Ga", "family": "dipole layers between amorphous silica and largely crystalline hafnia", "design": {"dopant": "Sr", "codopant": "Ga", "share": 25}, "added_cations_1e14_per_cm2": {"Ga": 1.81, "Sr": 5.44}, "method": "Learned potentials made this structure. NEP89 quenched the two films, and PET-MAD relaxed them, and then, with every mass set to 25 u, melted the middle of the stack at 5000 K, held it at 3200 K for 4.5 ps, cooled it to 1400 K in 9 ps and then to 100 K, and relaxed it. r²SCAN at 500 eV (PAW, Γ point, dipole correction) then relaxed it for up to 12 steps, towards 0.12 eV/Å. Atoms tagged 0 stayed where the potentials put them, and those tagged 2 moved as one body. The undoped stacks' and crystalline oxides' values were calculated beforehand in the DFT code, with the same PAW files. A threshold shift is the vacuum step of a blank, which is the same stack with a layer of HfO₂, less this stack's.", "check_against_measurements": "This method missed its check: for six elements, differences between mean shifts were 0.32 V off, where 0.25 was allowed and predicting no change gives 0.44. That supports a large change's direction, and not its size. The other quantities are unchecked. No measured shift was compared for Ga. Measured with Sr alone, in other stacks: the most negative of five caps of unknown dose (Kirsch et al., Applied Physics Letters, 2008), whose shifts were 0.25 to 0.6 V in size (Sivasubramani et al., VLSI Symposium 2007).", "limits": "There is no silicon channel, gate metal or fixed charge, and the layer was put at the interface by hand. The potentials have no explicit long-range electrostatics. PET-MAD's energies favour large dipoles more than r²SCAN's do, so it probably exaggerates differences between layers. The slab's free faces can set its gap. The melt's height is fixed by an assumed volume for each oxide, which the added thickness mostly repeats.", "note": "This is one small glass. Its step scatters from glass to glass by 0.6 to 1.2 V, depending on the layer, so only the mean of many is a prediction. A state's shares are as the DFT code divides it among the atoms, and another division would give other shares.", "zero_of_the_shifts": "The blank only adds HfO₂ to HfO₂, which should shift nothing, yet its vacuum step lies 0.26 ± 0.05 V from that of the stack with no layer, for an unknown cause. So the zero of these shifts is unsure by about that much, and those from the blank were mostly more negative than the measured ones.", "threshold_shift_of_all_cells_V": {"mean": -0.777, "standard_error": 0.074, "cells": 128, "mean_from_the_stack_with_no_layer": -0.512}, "r2SCAN": {"vacuum_step_hafnia_less_silica_eV": 0.004, "slab_gap_eV": 3.517, "highest_filled_state_shares": {"O": 0.95, "Si": 0.0, "Hf": 0.04, "Sr": 0.01, "Ga": 0.0}, "lowest_empty_state_shares": {"O": 0.61, "Si": 0.08, "Hf": 0.07, "Sr": 0.13, "Ga": 0.12}, "threshold_shift_V": -1.694, "largest_force_left_eV_per_angstrom": 0.096, "dopants": {"Ga": {"effective_coordination_number": 3.89, "oxygen_bond_angstrom": 1.851, "share_of_its_oxygens_on_Si": 0.29, "share_of_its_oxygens_on_Hf": 0.71}, "Sr": {"effective_coordination_number": 5.62, "oxygen_bond_angstrom": 2.566, "share_of_its_oxygens_on_Si": 0.37, "share_of_its_oxygens_on_Hf": 0.63}}, "Si_O_Si_bridges": 46, "oxygens_on_one_Si": 5, "O_O_bonds": 0}, "structure_from_the_learned_potentials": {"cell_angstrom": [10.5, 10.5, 29.0], "elements": "O O O O O O O O O Si O O Si Si O Si Si Si O O O O O O O Si O O O O O Si O O O O O O O O O O Si Si Si O Si O O O Si O O O Si Si O O Si Si Si O Si O Si Si O O Si O Si Si O Hf O O O O O O O Hf Hf O O O Hf Hf O Hf O O O Hf Hf O Hf O O O Hf O O O O O O Hf O O O O Hf O O Hf O Hf Hf O O O O Hf O Hf O O O O O Hf O Hf Hf O Hf Hf O Hf O Hf O O O O Sr O O O Sr Sr O Sr Ga Sr O O Ga O Sr", "tags": "10010001001010111010110111011000110111100011001000000010111011111011000022212112122111212112221111111212121121222111112212211211122222122122212211111111111111111", "positions_angstrom": [[2.42, 2.372, 10.293], [7.977, 2.748, 6.905], [0.426, 9.484, 7.488], [3.177, 5.419, 14.746], [2.584, 2.646, 5.778], [4.185, 0.449, 6.239], [9.515, 9.741, 5.301], [1.548, 5.878, 9.864], [2.039, 4.202, 7.804], [7.746, 1.691, 8.101], [0.421, 10.282, 12.385], [6.371, 1.012, 7.644], [2.753, 1.033, 9.45], [0.568, 9.525, 5.861], [7.356, 6.677, 12.685], [5.296, 5.04, 9.672], [1.651, 6.062, 11.479], [9.56, 9.828, 8.275], [6.648, 10.328, 10.303], [1.297, 8.131, 5.364], [8.378, 6.094, 10.254], [4.358, 0.84, 9.558], [8.597, 4.931, 5.664], [8.898, 8.793, 12.431], [7.545, 2.178, 9.633], [2.734, 3.048, 11.765], [0.085, 3.268, 6.276], [7.174, 4.169, 11.642], [5.767, 6.202, 10.758], [8.351, 9.051, 7.52], [9.152, 0.88, 8.105], [5.559, 10.349, 6.897], [1.601, 2.198, 12.642], [0.482, 6.252, 12.491], [2.138, 6.81, 7.54], [2.154, 10.098, 10.072], [9.726, 9.542, 9.918], [5.484, 4.498, 13.293], [2.535, 4.678, 11.85], [9.245, 4.48, 8.248], [2.243, 1.184, 7.93], [7.773, 6.522, 7.615], [7.26, 5.742, 11.388], [2.921, 9.15, 11.172], [9.147, 3.828, 6.739], [1.614, 5.299, 5.481], [5.639, 3.418, 12.04], [8.038, 7.598, 5.278], [1.598, 0.23, 5.528], [6.657, 4.666, 8.875], [1.607, 3.85, 6.286], [4.051, 5.562, 8.798], [10.165, 6.702, 6.644], [6.602, 9.758, 5.757], [7.294, 1.219, 10.906], [1.216, 6.734, 6.204], [5.449, 6.154, 15.646], [6.302, 8.985, 13.375], [5.22, 9.963, 9.632], [2.69, 1.112, 6.361], [7.659, 8.163, 13.296], [2.53, 7.602, 11.589], [9.57, 9.953, 11.501], [4.462, 8.967, 10.682], [1.676, 0.616, 13.019], [8.066, 5.465, 8.795], [4.882, 3.775, 10.581], [8.676, 0.792, 11.625], [8.619, 6.443, 6.242], [5.19, 9.317, 8.129], [2.451, 5.576, 8.552], [8.099, 9.102, 5.908], [5.533, 3.983, 21.904], [4.064, 7.484, 23.292], [2.768, 2.237, 23.667], [1.003, 4.057, 18.258], [5.21, 9.233, 23.717], [9.452, 5.692, 19.462], [1.595, 2.268, 20.133], [8.063, 3.985, 21.714], [4.204, 2.866, 15.654], [6.65, 5.733, 22.195], [1.399, 2.236, 22.192], [3.87, 2.306, 18.856], [3.992, 9.463, 19.537], [1.513, 9.268, 20.063], [1.4, 9.235, 22.19], [0.52, 6.09, 18.259], [10.461, 2.233, 23.718], [7.859, 0.319, 19.618], [3.463, 4.914, 17.597], [2.769, 9.238, 23.664], [2.767, 5.74, 23.666], [4.063, 0.483, 23.294], [5.451, 2.115, 17.136], [6.78, 5.91, 20.08], [2.729, 4.03, 19.426], [2.849, 8.29, 15.287], [6.691, 9.068, 19.765], [4.126, 5.659, 19.89], [5.624, 5.575, 18.486], [2.813, 7.485, 21.707], [0.292, 9.484, 16.281], [5.208, 5.733, 23.717], [2.948, 10.151, 12.505], [8.018, 5.736, 23.671], [6.181, 3.841, 17.734], [2.229, 9.972, 16.185], [0.283, 3.986, 21.905], [1.685, 0.342, 17.972], [0.284, 7.486, 21.904], [10.462, 9.235, 23.717], [9.314, 7.485, 23.297], [6.409, 8.988, 16.341], [7.233, 2.124, 20.138], [3.147, 6.594, 16.413], [1.106, 5.953, 16.275], [5.414, 9.374, 18.028], [4.062, 3.983, 23.295], [8.063, 0.485, 21.713], [7.216, 6.764, 17.771], [8.02, 2.237, 23.672], [8.065, 7.484, 21.713], [2.824, 0.688, 19.567], [1.652, 5.927, 19.986], [6.651, 2.235, 22.197], [1.975, 7.667, 17.991], [9.74, 7.703, 17.973], [9.334, 0.613, 18.275], [2.813, 0.486, 21.708], [5.535, 0.485, 21.905], [9.316, 0.484, 23.296], [0.285, 0.485, 21.901], [1.398, 5.737, 22.191], [3.153, 7.534, 19.655], [5.21, 2.234, 23.722], [6.651, 9.235, 22.194], [0.113, 9.476, 18.504], [5.537, 7.484, 21.904], [9.313, 3.984, 23.299], [8.019, 9.238, 23.67], [8.278, 7.315, 19.522], [2.811, 3.985, 21.711], [10.46, 5.735, 23.72], [6.598, 1.609, 15.612], [4.139, 0.102, 16.893], [1.877, 3.586, 15.944], [4.103, 2.595, 12.511], [9.214, 9.168, 19.942], [6.512, 0.575, 18.087], [8.292, 0.03, 16.064], [0.269, 7.46, 14.55], [8.264, 7.782, 14.791], [9.352, 3.365, 19.694], [4.763, 4.457, 14.952], [4.66, 6.954, 13.108], [4.54, 7.412, 17.96], [6.35, 1.874, 12.045], [6.905, 7.277, 16.041], [1.921, 0.679, 14.62], [5.106, 0.674, 14.006]]}, "structure_after_r2SCAN": {"cell_angstrom": [10.5, 10.5, 29.0], "elements": "O O O O O O O O O Si O O Si Si O Si Si Si O O O O O O O Si O O O O O Si O O O O O O O O O O Si Si Si O Si O O O Si O O O Si Si O O Si Si Si O Si O Si Si O O Si O Si Si O Hf O O O O O O O Hf Hf O O O Hf Hf O Hf O O O Hf Hf O Hf O O O Hf O O O O O O Hf O O O O Hf O O Hf O Hf Hf O O O O Hf O Hf O O O O O Hf O Hf Hf O Hf Hf O Hf O Hf O O O O Sr O O O Sr Sr O Sr Ga Sr O O Ga O Sr", "tags": "10010001001010111010110111011000110111100011001000000010111011111011000022212112122111212112221111111212121121222111112212211211122222122122212211111111111111111", "positions_angstrom": [[2.326, 2.302, 10.282], [7.977, 2.748, 6.905], [0.426, 9.484, 7.488], [3.069, 5.199, 14.672], [2.584, 2.646, 5.778], [4.185, 0.449, 6.239], [9.515, 9.741, 5.301], [1.512, 5.844, 9.83], [2.039, 4.202, 7.804], [7.746, 1.691, 8.101], [0.348, 10.172, 12.35], [6.371, 1.012, 7.644], [2.716, 0.977, 9.454], [0.568, 9.525, 5.861], [7.359, 6.542, 12.709], [5.284, 5.008, 9.67], [1.58, 6.002, 11.444], [9.56, 9.828, 8.275], [6.626, 10.283, 10.278], [1.297, 8.131, 5.364], [8.361, 6.049, 10.27], [4.321, 0.798, 9.584], [8.597, 4.931, 5.664], [8.761, 8.744, 12.369], [7.517, 2.16, 9.628], [2.628, 2.965, 11.757], [0.085, 3.268, 6.276], [7.125, 4.078, 11.614], [5.75, 6.144, 10.777], [8.351, 9.051, 7.52], [9.152, 0.88, 8.105], [5.559, 10.349, 6.897], [1.519, 2.088, 12.635], [0.373, 6.245, 12.389], [2.138, 6.81, 7.54], [2.118, 10.022, 10.023], [9.69, 9.485, 9.893], [5.428, 4.369, 13.27], [2.411, 4.59, 11.824], [9.245, 4.48, 8.248], [2.243, 1.184, 7.93], [7.773, 6.522, 7.615], [7.237, 5.651, 11.392], [2.874, 9.064, 11.127], [9.147, 3.828, 6.739], [1.614, 5.299, 5.481], [5.568, 3.328, 11.999], [8.038, 7.598, 5.278], [1.598, 0.23, 5.528], [6.657, 4.666, 8.875], [1.607, 3.85, 6.286], [4.051, 5.562, 8.798], [10.165, 6.702, 6.644], [6.602, 9.758, 5.757], [7.258, 1.178, 10.884], [1.216, 6.734, 6.204], [5.326, 6.003, 15.55], [6.168, 8.827, 13.284], [5.186, 9.924, 9.642], [2.69, 1.112, 6.361], [7.561, 8.065, 13.253], [2.498, 7.518, 11.545], [9.492, 9.881, 11.473], [4.419, 8.898, 10.644], [1.596, 0.501, 12.988], [8.066, 5.465, 8.795], [4.847, 3.722, 10.53], [8.654, 0.758, 11.574], [8.619, 6.443, 6.242], [5.19, 9.317, 8.129], [2.451, 5.576, 8.552], [8.099, 9.102, 5.908], [5.4, 3.777, 21.802], [3.93, 7.278, 23.189], [2.634, 2.031, 23.564], [0.878, 3.862, 18.172], [5.076, 9.027, 23.615], [9.325, 5.498, 19.36], [1.476, 2.066, 20.027], [7.929, 3.779, 21.612], [4.109, 2.66, 15.563], [6.516, 5.527, 22.092], [1.266, 2.03, 22.089], [3.745, 2.104, 18.741], [3.854, 9.268, 19.43], [1.379, 9.066, 19.958], [1.267, 9.029, 22.087], [0.389, 5.891, 18.17], [10.328, 2.027, 23.616], [7.723, 0.119, 19.521], [3.347, 4.706, 17.495], [2.635, 9.032, 23.562], [2.633, 5.534, 23.563], [3.93, 0.277, 23.192], [5.345, 1.934, 17.07], [6.662, 5.707, 19.971], [2.603, 3.829, 19.332], [2.733, 8.081, 15.18], [6.56, 8.851, 19.64], [4.002, 5.456, 19.792], [5.507, 5.386, 18.392], [2.68, 7.279, 21.604], [0.177, 9.287, 16.179], [5.075, 5.527, 23.614], [2.878, 10.066, 12.457], [7.884, 5.53, 23.568], [6.074, 3.679, 17.576], [2.113, 9.761, 16.105], [0.15, 3.78, 21.802], [1.559, 0.137, 17.875], [0.151, 7.28, 21.802], [10.328, 9.029, 23.615], [9.181, 7.279, 23.194], [6.242, 8.807, 16.236], [7.086, 1.921, 20.018], [3.018, 6.39, 16.333], [0.989, 5.736, 16.184], [5.267, 9.182, 17.937], [3.929, 3.777, 23.192], [7.93, 0.279, 21.61], [7.103, 6.56, 17.664], [7.886, 2.031, 23.569], [7.931, 7.278, 21.61], [2.687, 0.49, 19.475], [1.528, 5.733, 19.881], [6.517, 2.029, 22.094], [1.856, 7.46, 17.889], [9.614, 7.513, 17.869], [9.214, 0.436, 18.194], [2.68, 0.28, 21.606], [5.402, 0.279, 21.802], [9.182, 0.278, 23.193], [0.151, 0.279, 21.798], [1.265, 5.531, 22.088], [3.028, 7.327, 19.567], [5.076, 2.028, 23.619], [6.518, 9.029, 22.092], [-0.019, 9.283, 18.417], [5.404, 7.278, 21.801], [9.18, 3.778, 23.196], [7.885, 9.032, 23.567], [8.148, 7.123, 19.423], [2.677, 3.779, 21.608], [10.327, 5.529, 23.617], [6.511, 1.426, 15.552], [4.012, -0.09, 16.774], [1.762, 3.366, 15.887], [4.023, 2.512, 12.44], [9.087, 8.974, 19.846], [6.377, 0.37, 17.993], [8.162, -0.182, 16.015], [0.129, 7.278, 14.545], [8.16, 7.73, 14.755], [9.197, 3.172, 19.598], [4.668, 4.274, 14.912], [4.553, 6.809, 13.126], [4.42, 7.208, 17.869], [6.287, 1.794, 12.014], [6.784, 7.113, 15.96], [1.806, 0.527, 14.586], [5.009, 0.531, 13.983]]}, "run_times": ["melt and quench of 2 cells with the learned potential PET-MAD, 64 runs (161 atoms): 2,079 to 7,228 s each on 4 vCPUs (AMD EPYC, Intel Xeon).", "r²SCAN relaxation, 128 runs (161 atoms): 100 to 903 s each on 16 vCPUs (AMD EPYC, Intel Xeon).", "HSE06 single point, 4 runs (161 atoms): 386 to 603 s each on 16 vCPUs (AMD EPYC)."]}